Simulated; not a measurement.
{"material": "amorphous B₀.₆Hf₀.₄O₁.₄₆N₀.₁₆ on Si", "family": "amorphous insulators on silicon, germanium and other cubic channels", "design": {"channel": "Si", "host": "B", "guest": "Hf", "share": 0.4, "nitrogen": 0.1}, "what": "one cell of amorphous B₀.₆Hf₀.₄O₁.₄₆N₀.₁₆", "formula": "Hf18B27N7O66", "method": "Quenched from the melt with the learned potential PET-MAD, which also gave the vibrations, and relaxed with its cell in r²SCAN (our DFT code). The gap with vibrations is from one snapshot, so its difference from the gap at rest is noisy. A gap is at Γ. It passes over one filled level for every 20 anions, and up to as many empty ones that are spread over fewer than ten atoms. The optical permittivity is from r²SCAN in VASP.", "check_against_measurements": {"summary": "This method failed its check, against internal photoemission from one group on 12 channels and photoemission from seven groups on silicon. Between channels, a change in the insulator's conduction edge over the channel's valence edge was 0.68 eV off (root mean square), where 0.5 was allowed and predicting no change gives 0.70. A change of insulator was 0.69 eV off for electrons, against 0.64, and 0.87 for holes, against 0.92. Without silica, both were about twice as far off as predicting no change. Against internal photoemission, the conduction edges of insulators other than silica lay 0.5 eV too low on silicon, on average, and 0.5 eV too high on germanium. Barriers for holes were 0.7 eV too high on average, and Al₂O₃'s and HfO₂'s on silicon 0.9 to 2.3 eV too high. Nine of the alloy channels weren't compared, SiGe among them. The channel's gap, which the barrier for electrons subtracts, is unchecked, as are the density, the permittivity and the bonds.", "properties": {}}, "caveats": ["By our own rule, a cell is partly crystallised if its cations' strongest Bragg peak is over half a perfect crystal's. Glassy ones have 0.15 to 0.4 of it, and some lie between.", "The hybrid's gaps of these glasses can miss those of real films by about 2 eV either way. Silica's is 9.9 eV against a measured 8.9 (Afanas'ev and Stesmans, 2000)."], "quench_ps": 15.0, "partly_crystallised": false, "density_g_cm3": 5.275, "optical_permittivity_zz": 3.145, "gap_ev": {"r2scan": 4.17, "hse06": 5.21, "dielectric_dependent_pbe0": 6.608, "dielectric_dependent_pbe0_with_vibrations": 6.528}, "cations": {"B": {"anions_around": 3.037, "median_bond_angstrom": 1.379}, "Hf": {"anions_around": 6.111, "median_bond_angstrom": 2.103}}, "largest_force_left_ev_angstrom": 0.037, "structure_from_learned_potential": {"lattice_angstrom": [[11.357, 0.0, 0.0], [0.0, 11.357, 0.0], [0.0, 0.0, 11.357]], "sites_fractional": [["O", 0.438, 0.1657, 0.8178], ["O", 0.0524, 0.3627, 0.7234], ["N", 0.6994, 0.8811, 0.8875], ["O", 0.1182, 0.5157, 0.2631], ["O", 0.852, 0.6127, 0.6023], ["O", 0.6972, 0.1347, 0.1698], ["O", 0.4755, 0.4684, 0.6655], ["Hf", 0.9118, 0.3398, 0.8163], ["O", 0.996, 0.4563, 0.9373], ["O", 0.0059, 0.8989, 0.0295], ["O", 0.2497, 0.5303, 0.6467], ["N", 0.3354, 0.1865, 0.196], ["O", 0.0995, 0.1055, 0.1005], ["O", 0.2523, 0.1466, 0.9149], ["B", 0.2753, 0.8981, 0.5391], ["O", 0.2156, 0.6237, 0.0458], ["Hf", 0.1332, 0.7783, 0.0988], ["B", 0.3689, 0.4259, 0.0874], ["O", 0.1978, 0.3306, 0.3166], ["Hf", 0.7274, 0.1779, 0.5691], ["O", 0.7158, 0.4329, 0.4202], ["Hf", 0.7565, 0.5167, 0.276], ["Hf", 0.5127, 0.6197, 0.147], ["B", 0.9032, 0.3829, 0.1741], ["Hf", 0.1745, 0.3457, 0.6015], ["O", 0.8711, 0.7619, 0.8366], ["B", 0.766, 0.0488, 0.1614], ["O", 0.114, 0.6339, 0.7702], ["O", 0.7218, 0.84, 0.4048], ["B", 0.3042, 0.7123, 0.2954], ["B", 0.9385, 0.9004, 0.133], ["B", 0.8902, 0.0108, 0.7012], ["O", 0.1936, 0.7605, 0.2732], ["O", 0.6684, 0.5379, 0.6695], ["Hf", 0.1722, 0.2477, 0.1579], ["Hf", 0.4085, 0.8604, 0.0366], ["B", 0.4413, 0.9599, 0.4052], ["O", 0.1653, 0.9267, 0.8324], ["N", 0.8985, 0.9741, 0.8286], ["O", 0.0062, 0.6636, 0.0289], ["Hf", 0.465, 0.2798, 0.6686], ["O", 0.2484, 0.8643, 0.653], ["B", 0.8857, 0.664, 0.501], ["N", 0.7392, 0.0539, 0.422], ["O", 0.1042, 0.1951, 0.5466], ["B", 0.0068, 0.1342, 0.5614], ["O", 0.2394, 0.9067, 0.0567], ["O", 0.8229, 0.2698, 0.6821], ["O", 0.8115, 0.6547, 0.3981], ["Hf", 0.5824, 0.007, 0.7867], ["B", 0.719, 0.7321, 0.3608], ["B", 0.3827, 0.0746, 0.2277], ["B", 0.6999, 0.216, 0.933], ["O", 0.3901, 0.7368, 0.2086], ["O", 0.1861, 0.9189, 0.4636], ["O", 0.4683, 0.9769, 0.9209], ["O", 0.6502, 0.6733, 0.2809], ["Hf", 0.0839, 0.5053, 0.0883], ["O", 0.2897, 0.2665, 0.7264], ["O", 0.9926, 0.0513, 0.651], ["B", 0.2318, 0.9497, 0.7375], ["B", 0.2184, 0.5746, 0.7585], ["O", 0.3617, 0.7266, 0.9422], ["O", 0.5934, 0.1912, 0.9839], ["O", 0.1192, 0.4496, 0.4657], ["O", 0.7988, 0.3389, 0.2131], ["B", 0.8226, 0.8679, 0.8533], ["B", 0.8617, 0.0887, 0.8701], ["O", 0.4057, 0.5365, 0.0235], ["O", 0.8439, 0.5109, 0.78], ["O", 0.5556, 0.9582, 0.3711], ["O", 0.6334, 0.4865, 0.1524], ["O", 0.4621, 0.711, 0.5913], ["Hf", 0.3894, 0.5666, 0.5373], ["O", 0.5786, 0.131, 0.6544], ["B", 0.7856, 0.5513, 0.6817], ["O", 0.3662, 0.0266, 0.3369], ["Hf", 0.4157, 0.1557, 0.0051], ["O", 0.3492, 0.3306, 0.513], ["O", 0.4435, 0.02, 0.137], ["Hf", 0.6308, 0.3003, 0.1339], ["O", 0.6005, 0.3546, 0.7682], ["O", 0.3262, 0.6472, 0.3915], ["O", 0.9938, 0.8264, 0.2149], ["Hf", 0.3899, 0.3308, 0.3321], ["O", 0.2398, 0.3906, 0.0691], ["B", 0.6713, 0.9526, 0.399], ["O", 0.7433, 0.1189, 0.8699], ["O", 0.2891, 0.5512, 0.8507], ["B", 0.4672, 0.831, 0.5949], ["O", 0.9513, 0.1663, 0.8942], ["B", 0.3056, 0.1561, 0.7929], ["O", 0.9868, 0.7212, 0.4899], ["O", 0.9076, 0.1515, 0.4872], ["N", 0.3983, 0.8996, 0.5066], ["N", 0.5804, 0.7558, 0.0461], ["O", 0.006, 0.3312, 0.1438], ["O", 0.5949, 0.305, 0.5255], ["O", 0.5073, 0.4714, 0.425], ["B", 0.5877, 0.4573, 0.7113], ["B", 0.1406, 0.4382, 0.3504], ["Hf", 0.9712, 0.6216, 0.8606], ["B", 0.6056, 0.4036, 0.4554], ["O", 0.5473, 0.2793, 0.2816], ["B", 0.8633, 0.0489, 0.4278], ["O", 0.2832, 0.0574, 0.7185], ["N", 0.8361, 0.961, 0.1487], ["Hf", 0.0879, 0.0355, 0.9428], ["O", 0.3911, 0.4624, 0.2114], ["O", 0.5302, 0.8862, 0.6802], ["O", 0.7797, 0.02, 0.6589], ["Hf", 0.0569, 0.8394, 0.3864], ["B", 0.6447, 0.8136, 0.9683], ["O", 0.7627, 0.3099, 0.9624], ["O", 0.9427, 0.9664, 0.4001], ["B", 0.3166, 0.6121, 0.9573], ["O", 0.4499, 0.3315, 0.0521], ["O", 0.9058, 0.5065, 0.1773]]}, "structure_after_r2scan": {"lattice_angstrom": [[11.388, -0.175, 0.114], [-0.175, 11.369, 0.126], [0.114, 0.126, 11.331]], "sites_fractional": [["O", 0.4234, 0.1901, 0.8278], ["O", 0.0439, 0.3627, 0.7231], ["N", 0.7075, 0.8638, 0.8829], ["O", 0.1198, 0.5162, 0.2576], ["O", 0.8606, 0.6174, 0.6076], ["O", 0.7056, 0.1325, 0.1671], ["O", 0.4774, 0.4696, 0.662], ["Hf", 0.9024, 0.3409, 0.8199], ["O", 0.9933, 0.4538, 0.9384], ["O", 0.0113, 0.8946, 0.0276], ["O", 0.2494, 0.529, 0.6466], ["N", 0.3249, 0.1831, 0.1987], ["O", 0.0922, 0.1021, 0.1008], ["O", 0.2384, 0.1531, 0.9144], ["B", 0.2801, 0.9, 0.542], ["O", 0.2175, 0.6273, 0.0403], ["Hf", 0.1352, 0.7781, 0.1004], ["B", 0.3671, 0.4274, 0.0853], ["O", 0.1936, 0.3316, 0.3159], ["Hf", 0.7232, 0.1788, 0.5718], ["O", 0.7202, 0.4185, 0.4224], ["Hf", 0.7556, 0.5142, 0.2794], ["Hf", 0.5108, 0.6145, 0.1557], ["B", 0.9012, 0.3814, 0.1792], ["Hf", 0.1672, 0.3527, 0.6017], ["O", 0.8867, 0.7642, 0.8327], ["B", 0.7717, 0.0464, 0.1549], ["O", 0.1203, 0.6323, 0.7717], ["O", 0.7301, 0.838, 0.4006], ["B", 0.3011, 0.7102, 0.2948], ["B", 0.9408, 0.8999, 0.1298], ["B", 0.8883, 0.0155, 0.708], ["O", 0.1935, 0.7632, 0.2769], ["O", 0.6706, 0.5455, 0.6702], ["Hf", 0.165, 0.2443, 0.1594], ["Hf", 0.4173, 0.8614, 0.0307], ["B", 0.4475, 0.9548, 0.4007], ["O", 0.1617, 0.9341, 0.8335], ["N", 0.8989, 0.9776, 0.835], ["O", 0.0092, 0.661, 0.0279], ["Hf", 0.4639, 0.2829, 0.6747], ["O", 0.255, 0.8725, 0.659], ["B", 0.8866, 0.6675, 0.501], ["N", 0.7399, 0.0504, 0.4278], ["O", 0.1033, 0.2004, 0.5418], ["B", 0.0037, 0.1411, 0.561], ["O", 0.2487, 0.9004, 0.0571], ["O", 0.8146, 0.2689, 0.6863], ["O", 0.8093, 0.6499, 0.4039], ["Hf", 0.5992, 0.9847, 0.7769], ["B", 0.7226, 0.7291, 0.3615], ["B", 0.3811, 0.0752, 0.2252], ["B", 0.6946, 0.2087, 0.9395], ["O", 0.3888, 0.7337, 0.2076], ["O", 0.1902, 0.9232, 0.4693], ["O", 0.4787, 0.9764, 0.907], ["O", 0.6533, 0.6705, 0.2835], ["Hf", 0.0856, 0.5039, 0.0852], ["O", 0.2816, 0.2727, 0.72], ["O", 0.9887, 0.059, 0.6537], ["B", 0.2345, 0.9576, 0.7404], ["B", 0.2234, 0.5749, 0.7585], ["O", 0.3703, 0.7308, 0.9357], ["O", 0.5866, 0.1907, 0.9915], ["O", 0.1105, 0.451, 0.4618], ["O", 0.7943, 0.3371, 0.2166], ["B", 0.8315, 0.8631, 0.8545], ["B", 0.8559, 0.0875, 0.8792], ["O", 0.4062, 0.5407, 0.0249], ["O", 0.8407, 0.512, 0.7842], ["O", 0.5616, 0.9456, 0.3649], ["O", 0.6329, 0.4833, 0.158], ["O", 0.463, 0.702, 0.5782], ["Hf", 0.3887, 0.555, 0.5285], ["O", 0.5783, 0.1307, 0.6704], ["B", 0.7874, 0.5559, 0.6855], ["O", 0.3769, 0.028, 0.3369], ["Hf", 0.4081, 0.1646, 0.0044], ["O", 0.3421, 0.3518, 0.5073], ["O", 0.4386, 0.0256, 0.1302], ["Hf", 0.6307, 0.2969, 0.1383], ["O", 0.5975, 0.3609, 0.7708], ["O", 0.3215, 0.6374, 0.387], ["O", 0.9939, 0.8315, 0.2171], ["Hf", 0.3826, 0.3265, 0.3297], ["O", 0.2391, 0.3901, 0.0691], ["B", 0.6754, 0.9474, 0.3972], ["O", 0.7373, 0.1099, 0.8827], ["O", 0.2957, 0.5546, 0.8487], ["B", 0.4712, 0.8208, 0.5845], ["O", 0.9438, 0.1695, 0.8979], ["B", 0.2975, 0.1674, 0.7952], ["O", 0.9847, 0.7319, 0.4828], ["O", 0.9038, 0.1581, 0.4906], ["N", 0.4011, 0.8937, 0.5028], ["N", 0.5797, 0.7522, 0.0513], ["O", 0.0024, 0.3293, 0.1501], ["O", 0.5855, 0.2968, 0.5253], ["O", 0.517, 0.4684, 0.4163], ["B", 0.5871, 0.4631, 0.7107], ["B", 0.1373, 0.4387, 0.3474], ["Hf", 0.9753, 0.6207, 0.8603], ["B", 0.6053, 0.3959, 0.4531], ["O", 0.5397, 0.269, 0.2815], ["B", 0.8639, 0.0543, 0.4307], ["O", 0.2889, 0.066, 0.7221], ["N", 0.8368, 0.9573, 0.1367], ["Hf", 0.0804, 0.0416, 0.9387], ["O", 0.3896, 0.46, 0.2119], ["O", 0.5421, 0.8738, 0.6644], ["O", 0.7763, 0.02, 0.6689], ["Hf", 0.0608, 0.854, 0.384], ["B", 0.6493, 0.8009, 0.9683], ["O", 0.7595, 0.305, 0.9618], ["O", 0.9489, 0.9807, 0.3991], ["B", 0.3214, 0.6168, 0.9546], ["O", 0.4472, 0.3348, 0.0529], ["O", 0.9058, 0.505, 0.1809]]}, "run_times": ["r²SCAN and HSE06 on the channel's crystal in our DFT code (8 atoms): 26 s on 16 vCPUs (Intel Xeon).", "melt, quench and vibrations of the glass with PET-MAD, 6 runs (118 atoms): 1,374 to 3,660 s each on 4 vCPUs (AMD EPYC, Intel Xeon).", "r²SCAN relaxation of the glass in our DFT code, 6 runs (118 atoms): 161 to 790 s each on 16 vCPUs (AMD EPYC, Intel Xeon).", "levels of the glass in our DFT code, once with HSE06 and twice with dielectric-dependent PBE0, 6 runs (118 atoms): 433 to 765 s each on 16 vCPUs (AMD EPYC, Intel Xeon).", "melt and quench of the insulator on the channel with PET-MAD, 10 runs (234 atoms): 495 to 1,860 s each on 16 vCPUs (AMD EPYC, Intel Xeon).", "r²SCAN relaxation of the stack in our DFT code, 10 runs (234 atoms): 176 to 423 s each on 16 vCPUs (AMD EPYC, Intel Xeon)."]}